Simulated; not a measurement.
{"formula": "Sr5Pd4", "space_group": "C2/m", "property": "orbital make-up of the electronic states", "method": {"name": "r²SCAN, with Löwdin's projections of the states", "program": "our DFT code", "known_error": "In our tests on 61 crystals, our DFT code and VASP agreed within 0.05 eV on a centre and 1 point on a share nine times in ten, but another choice of orbitals often changes a share by 10 to 60% of itself, and typically moves a centre by 0.1 eV, or by 0.3 for an early metal's d and 0.7 for a metal's p."}, "notes": ["Our DFT code projects the states on free atoms' orbitals, made orthogonal by Löwdin's method, and our own script averages over energy, so counts and shares are approximate.", "A shell's centre is the mean energy of the middle 80% of its filled states, over all its element's atoms, and its marks are the means around their 10% and 90% points. Its count includes its share of the bonds, so a formally empty shell has one too.", "Energies are from the Fermi level, and states are counted down to −12 eV. A shell may have gaps between its marks, so its centre is a mean and needn't be a level. Weight in a distant band can pull a mark far out, and the centre too.", "Densities of states are of both spins, and are converged to about 5%, except beside narrow peaks and in dips. Those at the Fermi level are averaged over about 0.1 eV, so beside a steep edge they take in its tail.", "The rest of the states lies in shells that aren't named, such as most elements' outer s, or in no orbital, as between the atoms. Most metals' empty p shells aren't projected on, so their neighbours' counts and shares take in part of that weight.", "The empty d shell of Sr is projected on for the shares, and not for the counts.", "The d shell of Sr is wide enough to take in part of the neighbours' states, so its weight at the Fermi level can be too high."], "caution": "The crystal's structure or ground state is in some doubt; see the notes after the results.", "structure": {"cell": {"a": 11.49, "b": 4.205, "c": 11.646, "beta": 105.48}, "sites": [["Sr", "2a", 0, 0, 0], ["Sr", "4i", 0.1121, 0, 0.401], ["Sr", "4i", 0.2152, 0, 0.7941], ["Pd", "4i", 0.4013, 0, 0.3975], ["Pd", "4i", 0.4953, 0, 0.199]], "relaxed_in": "r²SCAN", "starting_structure": "a calculated one from the Alexandria database"}, "values": {"filled_shells": {"Pd 4d": {"electrons_per_atom": 9.7, "centre_eV": -2.53, "lower_mark_eV": -3.2, "upper_mark_eV": -1.8}}, "states_at_the_fermi_level_per_eV_per_atom": 0.33, "mean_states_per_eV_per_atom_in_ranges_from_the_fermi_level": {"−1.5 to 0 eV": 0.46, "−0.3 to 0 eV": 0.4, "0 to 0.3 eV": 0.31, "0 to 1.5 eV": 0.56}, "shares_at_the_fermi_level_percent": {"Sr 4d": 56, "Pd 4d": 9, "the rest": 34}, "states_at_the_fermi_level_per_eV_per_atom_of_its_element": {"Sr 4d": 0.33, "Pd 4d": 0.07}}, "ground_state": {"method": "r²SCAN", "program": "our DFT code", "energy_above_hull_meV_per_atom": 22, "magnetic_order": "ferromagnetic", "kind_of_order_is_decided_in_this_method": false}, "notes_on_the_results": {"notes": ["Within 1.5 eV of the Fermi level the density of states, per eV and atom and averaged over about 0.1 eV, is highest (0.77) at the upper end of that range. Within 1.5 eV of the Fermi level it is lowest (0.31) at +0.15 eV.", "The remaining notes are on the crystal's structure and ground state.", "Another structure of this formula, one built by analogy with a form of Sr₅Pt₄, in space group Pnma, lies 17 meV per atom below the crystal.", "The magnetic order is undecided, since no order with opposed spins was tried. DFT often gives a metal weak moments that the real one lacks, so this one's may not be real."]}, "run_times": {"this_property": ["Our DFT code, r²SCAN single point with density of states, 2 runs (9 atoms, 324 k-points, 1,734-point k-mesh for the density of states, spin-polarised): 2.2 to 2.3 min each on 16 vCPUs (Intel Xeon).", "Of these, the runs added for the analysis of the shells (methods run: r²SCAN) used 37 vCPU-minutes.", "Of these, the runs added for the analysis of the Fermi level (methods run: r²SCAN) used 36 vCPU-minutes.", "A calculation may also rest on runs that weren't added for it."]}}